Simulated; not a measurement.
{"formula": "LiNbSe3", "space_group": "Cc", "property": "effective masses", "method": {"name": "r²SCAN without spin–orbit coupling or phonons, as the bare bands' conductivity masses, averaged over each edge's carriers at 300 K", "program": "The DFT code and BoltzTraP2 26.3.1", "known_error": "In our tests against HSE06 with spin–orbit coupling, r²SCAN's mean masses were 8% off for the electrons of 12 semiconductors and 13% off for the holes of nine, which were mostly too light."}, "notes": ["A carrier's mass is the harmonic mean over directions.", "The distance to the next band is the least at one k-point, among the states within 0.1 eV of the edge.", "Coordinates of k are in the reciprocal axes of the conventional cell."], "caution": "The crystal's structure or ground state is in some doubt; see the notes after the results.", "structure": {"cell": {"a": 7.04, "b": 11.381, "c": 6.418, "beta": 110.06}, "sites": [["Li", "4a", 0, 0.1512, 0], ["Nb", "4a", -0.0196, 0.4977, 0.7028], ["Se", "4a", 0.2846, 0.4841, 0.0843], ["Se", "4a", 0.3117, 0.1497, 0.4088], ["Se", "4a", 0.3438, 0.1578, -0.0803]], "relaxed_in": "r²SCAN", "starting_structure": "a calculated one from the Alexandria database"}, "values": {"electron_mass_mₑ": 2.4, "electron_masses_by_direction_mₑ": {"at 3° from c": 1.3, "along b": 3.1, "at 3° from the normal to the bc plane": 5.4}, "electron_density_of_states_mass_mₑ": 4.0, "effective_density_of_conduction_states_at_300_K_per_cm3": 2e+20, "conduction_bottom_at": "near k = (0.75, 0, −0.22)", "distance_to_the_next_conduction_band_eV": 0.07, "hole_mass_mₑ": 0.88, "hole_masses_by_direction_mₑ": {"at 11° from [10−1]": 0.59, "at 5° from [101]": 0.91, "along b": 1.6}, "hole_density_of_states_mass_mₑ": 0.91, "effective_density_of_valence_states_at_300_K_per_cm3": 2.2e+19, "valence_top_at": "zone-boundary point k = (0, 1, 0)", "distance_to_the_next_valence_band_eV": 0.37}, "ground_state": {"method": "r²SCAN", "program": "dft", "energy_above_hull_meV_per_atom": 47, "magnetic_order": "none"}, "notes_on_the_results": {"notes": ["The remaining notes are on the crystal's structure and ground state.", "The crystal's relaxation moved far from the starting structure.", "At its size, the gap in r²SCAN is typically 20 to 40% too narrow, by our tests, and can be under half the real one."]}, "run_times": {"this_property": ["r²SCAN single point with band energies, 5 runs (10 atoms, 96 k-points): from 14 s (bands at 76 k-points) to 42 s (bands at 288 k-points) on 16 vCPUs (Intel Xeon), summing to 2.7 min.", "r²SCAN single point with band energies (10 atoms, 96 k-points, bands at 1 k-point): 20 s on 4 vCPUs (Intel Xeon).", "BoltzTraP2, band interpolation and Boltzmann transport (10 atoms, 5 bands, 599 irreducible k-points): 12 s on 4 vCPUs (AMD EPYC).", "Together these used 45 vCPU-minutes."]}}